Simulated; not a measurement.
{"formula": "LiPuCl5", "space_group": "C2/c", "property": "orbital make-up of the electronic states", "method": {"name": "r²SCAN+U (U = 1 eV on Pu), with Löwdin's projections of the states", "program": "dft", "known_error": "We haven't tested it with a U on an f shell, and without a U another choice of orbitals often changes a share by 10 to 60% of itself, and typically moves a centre by 0.1 eV, or by 0.3 for an early metal's d and 0.7 for a metal's p."}, "notes": ["The DFT code projects the states on free atoms' orbitals, made orthogonal by Löwdin's method, and our own script averages over energy, so counts and shares are approximate.", "A shell's centre is the mean energy of the middle 80% of its filled states, over all its element's atoms, and its marks are the means around their 10% and 90% points. Its count includes its share of the bonds, so a formally empty shell has one too.", "Energies are from the valence-band top, and states are counted down to −12 eV, or −17 for Pu 6d and Cl 3p. A shell may have gaps between its marks, so its centre is a mean and needn't be a level. Weight in a distant band can pull a mark far out, and the centre too.", "The U lowers the filled states of the shell that it acts on and raises the empty ones, so these figures depend on its size.", "In reality the 5f states of Pu are much changed by spin–orbit coupling and by correlation, which are left out, so their figures are only a rough guide.", "The shares of the highest filled and the lowest empty state are means over any states that are degenerate with them. Those within 0.3 eV can differ, since a flatter band nearby can outweigh that state.", "The rest of the states lies in shells that aren't named, such as most elements' outer s, or in no orbital, as between the atoms. Most metals' empty p shells aren't projected on, so their neighbours' counts and shares take in part of that weight.", "The d shell of Pu is wide enough to take in part of the neighbours' states, so its weight in the filled states can be too high.", "The remaining notes are on the crystal's structure and ground state.", "r²SCAN+U can choose the wrong magnetic order, or give one to a crystal that really has none."], "caution": "The crystal's structure or ground state is in some doubt; see the notes after the results.", "structure": {"cell": {"a": 10.42, "b": 9.506, "c": 9.861, "beta": 118.09}, "sites": [["Li", "4e", 0, 0.1352, 0.25], ["Pu", "4c", 0.25, 0.25, 0], ["Cl", "4e", 0, 0.678, 0.25], ["Cl", "8f", 0.1191, 0.2971, 0.1606], ["Cl", "8f", 0.1645, -0.0076, 0.9691]], "relaxed_in": "r²SCAN+U (U = 1 eV on Pu)", "starting_structure": "a calculated one from the Alexandria database"}, "values": {"filled_shells": {"Pu 6d": {"electrons_per_atom": 2.2, "centre_eV": null, "lower_mark_eV": null, "upper_mark_eV": -1.4}, "Pu 5f": {"electrons_per_atom": 4.8, "centre_eV": -1.6, "lower_mark_eV": -2.4, "upper_mark_eV": -0.4}, "Cl 3p": {"electrons_per_atom": 5.4, "centre_eV": -1.4, "lower_mark_eV": -2.6, "upper_mark_eV": -0.5}}, "shares_within_0.3_eV_of_the_valence_band_top_percent": {"Cl 3p": 71, "Pu 5f": 27, "the rest": 1}, "shares_within_0.3_eV_of_the_conduction_band_bottom_percent": {"Pu 5f": 87, "Cl 3p": 11, "the rest": 2}, "shares_of_the_highest_filled_state_percent": {"Cl 3p": 64, "Pu 5f": 35, "the rest": 1}, "shares_of_the_lowest_empty_state_percent": {"Pu 5f": 95, "Cl 3p": 3, "the rest": 1}, "other_spins_edge_below_the_valence_band_top_eV": 0.35, "other_spins_edge_above_the_conduction_band_bottom_eV": 1.09, "top_and_bottom_have_opposite_spins": false}, "ground_state": {"method": "r²SCAN+U", "program": "dft", "energy_above_hull_meV_per_atom": 34, "magnetic_order": "ferromagnetic", "kind_of_order_is_decided_in_this_method": false}, "notes_on_the_results": {"notes": ["Part of Pu 6d lies far down, among the s bands, which pull its lower mark down to −13.7 eV, and can pull its centre too, which comes out at −4.66 eV, so neither is given as a value.", "The remaining notes are on the crystal's structure and ground state.", "The ground state's moments on plutonium are the spins alone, without the orbital moments that spin–orbit coupling brings. The real moments on plutonium, and their order, may be quite different, or they may vanish.", "The magnetic order is undecided, since the lowest states are too close to rank with confidence.", "The gap depends on the order: in r²SCAN+U and on the same k-points, another state, with opposed spins and no net moment, has a gap that is 0.12 eV wider.", "The electrons with a U may settle in several states, and this is the lowest that a search found in this cell."]}, "run_times": {"this_property": ["r²SCAN+U single point with density of states (14 atoms, 48 k-points, 567-point k-mesh for the density of states, spin-polarised): 78 s on 16 vCPUs (AMD EPYC)."]}}